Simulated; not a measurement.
{"formula": "RbSrMnBr5", "space_group": "C2/c", "property": "effective masses", "method": {"name": "r²SCAN+U+rVV10 without spin–orbit coupling or phonons, as the bare bands' conductivity masses, averaged over each edge's carriers at 300 K", "program": "The DFT code and BoltzTraP2 26.3.1", "known_error": "We have no test on magnets, whose masses depend strongly on the functional and the U."}, "notes": ["A carrier's mass is the harmonic mean over directions.", "The distance to the next band is the least at one k-point, among the states within 0.1 eV of the edge.", "A density-of-states mass is that of one band with both spins which would hold as many carriers.", "The moments are held in their order, which a real crystal may have lost at 300 K. Another order, even of nearly the same energy, can halve or double a heavy mass.", "These masses can depend strongly on the U, and with the same U two codes differed by a quarter in one of our tests. Real carriers in such a crystal may hop as small polarons, which are left out.", "The remaining notes are on the crystal's structure and ground state.", "In our tests on five chlorides and bromides, the gap in r²SCAN with a U was up to 1.5 eV too narrow.", "r²SCAN+U+rVV10 can choose the wrong magnetic order, or give one to a crystal that really has none."], "caution": "The crystal's structure or ground state is in some doubt; see the notes after the results.", "values": {"electron_mass_mₑ": 0.39, "electron_masses_by_direction_mₑ": {"along b": 0.37, "at 14° from the normal to the bc plane": 0.38, "at 14° from c": 0.42}, "electron_density_of_states_mass_mₑ": 0.24, "effective_density_of_conduction_states_at_300_K_per_cm3": 2.9e+18, "conduction_bottom_at": "Γ", "distance_to_the_next_conduction_band_of_its_spin_eV": 1.23, "distance_to_the_conduction_bottom_of_the_other_spin_eV": 0.33, "hole_mass_mₑ": 2.7, "hole_masses_by_direction_mₑ": {"at 7° from the normal to the bc plane": 1.8, "at 7° from c": 3.3, "along b": 4.0}, "hole_density_of_states_mass_mₑ": 1.6, "effective_density_of_valence_states_at_300_K_per_cm3": 5.2e+19, "valence_top_at": "Γ", "distance_to_the_next_valence_band_of_its_spin_eV": 0.01, "distance_to_the_valence_top_of_the_other_spin_eV": 0.36}, "structure": {"cell": {"a": 9.537, "b": 13.017, "c": 10.379, "beta": 112.29}, "sites": [["Rb", "4e", 0, 0.3561, 0.25], ["Sr", "4a", 0, 0, 0], ["Mn", "4e", 0, 0.683, 0.25], ["Br", "4e", 0, 0.102, 0.25], ["Br", "8f", 0.1288, 0.2092, 0.6271], ["Br", "8f", 0.1723, 0.4294, 0.9457]], "relaxed_in": "r²SCAN+U+rVV10 (U = 1.7 eV on Mn)", "starting_structure": "a calculated one from the Alexandria database"}, "ground_state": {"method": "r²SCAN+U+rVV10", "program": "dft", "energy_above_hull_meV_per_atom": 78, "magnetic_order": "ferromagnetic", "kind_of_order_is_decided_in_this_method": false}, "notes_on_the_results": {"notes": ["The remaining notes are on the crystal's structure and ground state.", "The magnetic order is undecided, since the lowest states are too close to rank with confidence.", "The gap depends on the order: in r²SCAN+U+rVV10 and on the same k-points, another state, with opposed spins and no net moment, has a gap that is 0.28 eV wider."]}, "run_times": {"this_property": ["r²SCAN+U+rVV10 single point with band energies, 6 runs (16 atoms, 84 k-points, spin-polarised): from 25 s (bands at 12 k-points) to 1.9 min (bands at 177 k-points) on 16 vCPUs, summing to 6.1 min.", "BoltzTraP2, band interpolation and Boltzmann transport (16 atoms, 17 bands, 393 irreducible k-points): 14 s on 4 vCPUs (AMD EPYC).", "Together these used 98 vCPU-minutes."]}}